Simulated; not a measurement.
{"formula": "CrCl2F4", "space_group": "C2/m", "property": "band gap", "method": {"name": "HSE06, without phonons or spin–orbit coupling", "program": "dft", "known_error": "In our tests HSE06 left no gap in two magnets that are measured to have one of about 1 eV or more."}, "notes": ["The calculation keeps the crystal's symmetry, so it could miss a gap that needs orbitals or charges to order, or atoms to pair.", "The remaining notes are on the crystal's structure and ground state.", "Without a U, r²SCAN+rVV10 can turn an insulating oxide or halide with moments into a metal.", "r²SCAN+rVV10 can give a metal moments that are too large, or that the real one lacks, and can choose the wrong order."], "caution": "The crystal's structure or ground state is in some doubt; see the notes after the results.", "structure": {"cell": {"a": 9.371, "b": 2.983, "c": 8.416, "beta": 115.93}, "sites": [["Cr", "2a", 0, 0, 0], ["Cl", "4i", 0.3859, 0, 0.421], ["F", "4i", 0.0917, 0, 0.2368], ["F", "4i", 0.3702, 0, 0.9978]], "relaxed_in": "r²SCAN+rVV10", "starting_structure": "a calculated one from the Alexandria database"}, "values": {"band_gap_eV": 0.0}, "ground_state": {"method": "r²SCAN+rVV10", "program": "dft", "energy_above_hull_meV_per_atom": 52, "band_gap_eV": 0.0, "magnetic_order": "ferromagnetic", "kind_of_order_is_decided_in_this_method": false}, "notes_on_the_results": {"notes": ["Neither spin has a gap at the Fermi level in HSE06.", "The remaining notes are on the crystal's structure and ground state.", "The crystal's relaxation began in space group P-1 with 7 atoms in the primitive cell, and ended within 0.03 Å of the higher symmetry of space group C2/m.", "The magnetic order is undecided, since the lowest states are too close to rank with confidence."]}, "run_times": {"this_property": ["HSE06 single point with band energies, 2 runs (7 atoms, 162 k-points, bands at 9 k-points, spin-polarised): 38 to 42 s each on 16 vCPUs (AMD EPYC).", "PBEsol+U single point, 2 runs (7 atoms, 30 k-points, spin-polarised): 8 to 13 s each on 4 vCPUs (Intel Xeon).", "PBEsol+U search for the lowest filling of the orbitals (7 atoms, 30 k-points, spin-polarised, light settings): 24 s on 4 vCPUs (Intel Xeon).", "Together these used 24 vCPU-minutes."]}}